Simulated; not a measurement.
{"formula": "Pt12ZnGa3", "space_group": "P4/mmm", "property": "optical response and colour of a metal", "method": {"name": "r²SCAN", "program": "dft", "known_error": "In our tests on 21 metals, its reflectance near 633 nm missed the measured one by 4 percentage points in the median, but by 19 to 28 in copper, TiN and AuAl₂, and in an earlier test by 38 in VN."}, "notes": ["The spectrum is that of independent particles, without local fields or spin–orbit coupling. The free electrons' damping isn't calculated, but taken as 0.1 eV. The transitions between bands are smeared by 0.1 eV, and their lifetimes, which would smooth peaks and dips, are left out.", "A reflectance is a flat surface's at normal incidence, and the colour is that of its mirror reflection in daylight. They and ε are means over polarisations. The film is free-standing and has that mean ε, and the sunlight is AM1.5G. The sphere is far smaller than the wavelength, and a value for a range is a mean over photon energy.", "The lowest plasmon is taken as the first energy at which ε₁ rises through zero with an ε₂ under 2, or under 5 if that zero is sharp. The strongest peak of energy loss can lie far higher. Over 8 eV ε₁ often grazes zero, so the plasmon can be many eV wide, and another zero could have counted. Its energy hasn't been tested against measurement."], "values": {"unscreened_plasma_energy_of_free_electrons_eV": 4.5, "least_unscreened_plasma_energy_over_polarisations_eV": 4.06, "polarisation_of_plasmon_and_onset": "across c", "lowest_plasmon_eV": 21.22, "interband_onset_eV": null, "reflectance_percent": {"450 nm": 65, "550 nm": 64, "633 nm": 60, "650 nm": 59}, "permittivity_at_633_nm": {"ε1": 12, "ε2": 37}, "interband_ε2": {"0.5 eV": 28, "0.75 eV": 30, "1 eV": 29, "1.25 eV": 26, "1.5 eV": 24, "2 eV": 38, "3 eV": 15, "5 eV": 6.1}, "colour_CIELAB": {"L*": 84, "a*": -3, "b*": -1, "C*": 3}, "sunlight_absorbed_by_an_opaque_piece_percent": 40, "daylight_through_a_10_nm_film_percent": 10, "width_of_hyperbolic_range_eV": 0.0, "absorption_of_a_small_sphere_in_water_um2_per_um3": {"400 to 700 nm": 9.8, "700 to 1350 nm": 4.2}, "mean_interband_ε2_from_800_to_2500_nm": 27}, "structure": {"cell": {"a": 3.905, "c": 15.619}, "sites": [["Pt", "1a", 0, 0, 0], ["Pt", "1b", 0, 0, 0.5], ["Pt", "2g", 0, 0, 0.2502], ["Pt", "4i", 0, 0.5, 0.1248], ["Pt", "4i", 0, 0.5, 0.3748], ["Zn", "1c", 0.5, 0.5, 0], ["Ga", "1d", 0.5, 0.5, 0.5], ["Ga", "2h", 0.5, 0.5, 0.2484]], "relaxed_in": "r²SCAN", "starting_structure": "a calculated one from the Alexandria database"}, "ground_state": {"method": "r²SCAN", "program": "dft", "energy_above_hull_meV_per_atom": 19, "magnetic_order": "none"}, "notes_on_the_results": {"notes": ["The free electrons' plasma energy is 4.50 eV (4.7 across c and 4.1 along c). The plasmon is given for light polarised across c, where the crystal conducts best. That polarisation's ε₁ first rises through zero at 0.94 eV, but with an ε₂ of 31 that is too damped to count as a plasmon. The lowest zero that is sharp, or has little loss, is the plasmon at 21.22 eV.", "Up to 8 eV, the mean ε₂ of the transitions between bands has local peaks of 39 at 2.2 eV and 6.8 at 7.1 eV. For light polarised across c, the ε₂ of the transitions between bands is already over 1 at 0.3 eV, the lowest energy that is looked at, so no onset is given. A clear window, in which it stays under 1 just above the plasmon, is looked for only where the plasmon lies under 5 eV.", "Between 0.5 and 5 eV, a small sphere of it in water absorbs with its most prominent peak at 4.98 eV, where its cross-section for each volume is 79 μm² per μm³ and ε is −1.6 + 6.1i. The sphere's plasmon needs ε₁ near −3.5 and a small ε₂.", "From 6.21 eV to 6.30 eV, ε₁ is negative for one polarisation and positive for another. But to count as hyperbolic it has to be larger in size than ε₂ in both, and no such range is 0.05 eV wide. Within that stretch it comes nearest at 6.24 eV, where ε is −0.09 + 5.6i across c and 0.13 + 5.4i along c."]}, "run_times": {"this_property": ["r²SCAN single point with independent-particle optics (16 atoms, 256 k-points, 128-point k-mesh for the optics, 269 bands, k·p interpolation between the k-points): 7.5 min on 4 vCPUs (Intel Xeon)."]}}